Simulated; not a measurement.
{"formula": "SrNi2Sb2", "space_group": "I4/mmm", "property": "surface energy and work function", "of": {"face": "(1 0 3)", "termination": "Ni, with Sb at 0.48 Å beneath it as cut"}, "method": {"name": "r²SCAN on a slab", "program": "dft", "known_error": "In our r²SCAN tests, work functions were 0.2 eV too low on average and up to 0.7 (37 faces of 16 crystals), and five elements' mean surface energies within 21% of measurement; compounds' are untested."}, "notes": ["The slab has no spin, so any moment that Ni would take up at the face is left out.", "The surface stress is rough: in our test on one face of a metal, it went from 0.8 to 1.9 N/m with the mesh and the thickness.", "The cut breaks 15.8 Sr–Ni (3.50 Å), 10.5 Sr–Sb (3.49 Å), 5.3 Ni–Sb (2.51 Å) and 2.6 Sb–Sb (3.05 Å) bonds per nm², for the two new faces together.", "The slab is bare and stoichiometric. A learned potential (PET-OMat) chose its cut and starting positions, from which r²SCAN relaxed it, with its middle held. A reconstruction may have been missed, and no other thickness was tried.", "The values leave out spin–orbit coupling."], "caution": "Some of these results are doubtful; see the notes after them.", "values": {"surface_energy_J_per_m2": 0.55, "work_function_eV": 3.85, "tensile_surface_stress_averaged_over_directions_N_per_m": 0.6, "outer_atoms_move_out_from_slab_middle_A": {"Ni": -0.59}}, "structure": {"cell": {"a": 4.433, "c": 10.82}, "sites": [["Sr", "2a", 0, 0, 0], ["Ni", "4d", 0, 0.5, 0.25], ["Sb", "4e", 0, 0, 0.359]], "relaxed_in": "r²SCAN", "starting_structure": "a calculated one from the Materials Project", "slab": {"atoms": 30, "thickness_A": 16.8, "surface_cell": {"a": 4.43, "b": 8.85, "gamma": 104.5}}}, "ground_state": {"method": "r²SCAN", "program": "dft", "energy_above_hull_meV_per_atom": 12, "magnetic_order": "none"}, "notes_on_the_results": {"notes": ["Relaxed in a learned potential, the crystal itself gains a little by distorting, which may have lowered this surface energy by up to 0.03 J/m².", "The remaining notes are on the crystal's structure and ground state.", "The crystal lies 12 meV per atom above another structure of this formula, one from our own calculations in space group C2/m."]}, "run_times": {"this_property": ["The learned potential PET-OMat, first guess at the structure, which DFT may not use (5 atoms): 7 s on 4 vCPUs (AMD EPYC).", "The learned potential PET-OMat, screening and relaxations of candidate slabs, 3 runs (at most 112 atoms): from 55 s (1 face) to 3.2 min (12 faces) on 16 vCPUs, summing to 5.2 min.", "r²SCAN relaxation in a fixed cell, 4 runs (cell with vacuum): from 33 s (20 atoms, 81 k-points, 4 steps) to 81 s (40 atoms, 30 k-points, 5 steps) on 16 vCPUs (AMD EPYC), summing to 3.7 min.", "r²SCAN single point, 6 runs: from 38 s (20 atoms, 169 k-points, cell with vacuum) to 1.8 min (40 atoms, 63 k-points, cell with vacuum) on 16 vCPUs (AMD EPYC), summing to 6.5 min.", "r²SCAN single point, 2 runs (5 atoms): 59 s (2,704 k-points) and 91 s (2,184 k-points) on 4 vCPUs (AMD EPYC).", "Together these used 4.3 vCPU-hours.", "These runs were for 4 cuts of its faces together."]}}